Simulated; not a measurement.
{"formula": "Ti2VNi", "space_group": "P4/mmm", "property": "magnetic ordering temperature, exchange couplings and magnons", "method": {"name": "r²SCAN linear response, with a classical Monte Carlo", "program": "The DFT code and UppASD 6.0.2"}, "notes": ["The spins are turned slightly, with all the electrons free to relax, and the energy is mapped on E = −Σ J e·e over pairs of unit vectors, so a positive J favours parallel spins.", "The response is on a k-mesh of 864 points, with 92 empty bands and a smearing of 0.1 eV.", "The Curie–Weiss temperature is much rougher than an ordering temperature, and can have the wrong sign where couplings compete.", "A coupling's neighbours are the number of such pairs that an atom of its first site has, on average.", "The remaining notes are on the crystal's structure and ground state.", "A non-collinear magnetic order, of which none was calculated, may be lower.", "r²SCAN can give a metal moments that are too large, or that the real one lacks, and can choose the wrong order."], "caution": "Some of these results are doubtful; see the notes after them.", "values": {"neel_temperature_K": 189, "mean_field_temperature_K": 339, "curie_weiss_temperature_K": -327, "model_keeps_the_order": true, "magnon_bandwidth_meV": 451, "fastest_magnon_speed_km_per_s": 62, "slowest_magnon_speed_km_per_s": 50, "mean_spins_with_what_they_induce_μB": {"V": 0.89}, "chief_couplings": [{"pair": "V–V", "distance_Å": 3.06, "neighbours": 4, "spins": "opposed", "J_meV": -16.2}, {"pair": "V–V", "distance_Å": 4.32, "neighbours": 4, "spins": "parallel", "J_meV": 12.7}, {"pair": "V–V", "distance_Å": 6.12, "neighbours": 4, "spins": "parallel", "J_meV": -12.6}, {"pair": "V–V", "distance_Å": 6.15, "neighbours": 2, "spins": "parallel", "J_meV": 1.1}, {"pair": "V–V", "distance_Å": 6.84, "neighbours": 8, "spins": "opposed", "J_meV": -1.9}, {"pair": "V–V", "distance_Å": 8.65, "neighbours": 4, "spins": "parallel", "J_meV": -2.0}, {"pair": "V–V", "distance_Å": 8.67, "neighbours": 8, "spins": "parallel", "J_meV": 0.7}, {"pair": "V–V", "distance_Å": 9.17, "neighbours": 4, "spins": "opposed", "J_meV": -1.8}]}, "structure": {"cell": {"a": 3.058, "c": 6.151}, "sites": [["Ti", "2g", 0, 0, 0.2599], ["V", "1c", 0.5, 0.5, 0], ["Ni", "1d", 0.5, 0.5, 0.5]], "relaxed_in": "r²SCAN", "starting_structure": "a calculated one from the Alexandria database"}, "ground_state": {"method": "r²SCAN", "program": "dft", "energy_above_hull_meV_per_atom": 13, "magnetic_order": "antiferromagnetic"}, "notes_on_the_results": {"notes": ["In this calculation it is a metal. The moment on Ni (0.14 μB) counts as induced, and not as a spin.", "All of one atom's couplings add up to: V +87.6 meV. In such a sum each counts as positive where it favours this order. The model fades them out between 7 and 14 Å, and each sum is of the faded ones, though the chief couplings are given whole. In the model, parallel spins lie 86 meV per spin above this order, with the structure held.", "In the model this order is stable against every small turn, so no spiral, canting or other order lies lower.", "Moments this small change their size as they turn, which the model leaves out, so the temperatures may be wrong by a factor of two or more. Couplings that oppose this order cancel 41% of those that favour it. The Monte Carlo's figure is sensitive to errors in that share.", "The magnons are from linear spin-wave theory without anisotropy. The higher magnons would be broadened by the electrons' spin flips. The model holds these small moments at a fixed size, so its magnons may be far off."]}, "run_times": {"this_property": ["r²SCAN single point (8 atoms, 150 k-points, spin-polarised, light settings): 9 s on 4 vCPUs (AMD EPYC).", "r²SCAN single point with exchange couplings (8 atoms, 864 k-points, spin-polarised): 12 min on 16 vCPUs (AMD EPYC).", "UppASD, classical Heisenberg Monte Carlo temperature scan with the model's ground state and spin waves (2 spins and 192 couplings per cell, supercells of some thousands of spins): 27 s on 16 vCPUs (AMD EPYC).", "Together these used 3.3 vCPU-hours."]}}